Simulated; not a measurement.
{"material": "P-3m1 Ag₂F(01-11) on R-3c Zr₃O(11-23)", "family": "joints between two conductors", "design": {"substrate": "Zr3O", "film": "Ag2F", "fit": 1}, "method": "One abrupt interface between two stoichiometric slabs in vacuum, at 0 K, with the film strained to the substrate. Indices are on the axes of each space group's standard setting. Each crystal was relaxed beforehand in r²SCAN+rVV10 in VASP. The learned potential PET-MAD ranked its faces and endings, and with D3 chose the arrangement, and but for magnetic metals and some other magnets set the film's thinning and inner displacements and each slab's far face, which DFT holds as they are. r²SCAN+rVV10 in our DFT code (PAW, 480 eV, dipole correction) relaxed up to 6 Å on each side of the interface, and the same atoms of each slab alone, for up to three pairs of endings. The values are those of the pair with the highest work of separation less the cost of its two cuts, which is the potential's less what the bare slabs gain in DFT.", "check_against_measurements": {"summary": "The works were compared with published values for 30 pairs. The 6 pairs of solid elements, whose values rest on estimated surface energies, were 0.27 J/m² off (root mean square), but the 24 of a metal on a carbide, nitride or boride, mostly measured as liquid drops and then raised by 28% (the median by which the solid metals' calculated surface energies exceed their liquids' measured surface tensions), were 1.3 J/m² too high on average, and their differences hardly beat predicting none (1.15 against 1.26 J/m²). The work functions of 41 faces, nearly all of elements, were 0.31 eV off, and 0.11 eV too low on average. Works between other compounds, and the distance, are unchecked. About a fifth of the library was added after this comparison: most of its magnets, ordered alloys and semimetals, every crystal of over 24 atoms, and those with Pr, Nd or a noble gas.", "properties": {"work of separation": {"bar": "missed, with an error in a change of 1.18 J/m², against a bar of 0.45 and 1.44 for predicting no change", "least_change_taken_as_resolved": "1.45 J/m²"}, "contact potential": {"bar": "missed, with an error in a change of 0.41 eV, against a bar of 0.30 and 0.82 for predicting no change", "least_change_taken_as_resolved": "0.45 eV"}}}, "warnings": ["Nothing tests how far the two crystals would react in time, or whether this interface could be grown. Other faces, endings or oxygen contents can give very different values."], "caution": "Some of these results are doubtful; see the notes after them.", "substrate": {"formula": "Zr3O", "space_group": "R-3c", "lattice_lengths_A": [5.644, 5.644, 15.541], "face": "(11-23)", "cells_in_the_ending": 1, "outer_planes_before_relaxing": "Zr₃O, Zr₃ at 0.4 Å, O at 1.5 Å, Zr₃O at 2.5 Å", "on_the_relaxed_bare_face": "each element's outermost atom lies at a depth of 0.0 Å for Zr and 0.0 Å for O", "bare_work_function_eV": 3.88}, "film": {"formula": "Ag2F", "space_group": "P-3m1", "lattice_lengths_A": [2.97, 2.97, 5.714], "face": "(01-11)", "cells_in_the_ending": 1, "outer_planes_before_relaxing": "Ag₂F, Ag₂F at 2.4 Å", "on_the_relaxed_bare_face": "each element's outermost atom lies at a depth of 0.0 Å for F and 0.1 Å for Ag", "note": "The lattice lengths are the unstrained crystal's, and the bare levels the strained film's.", "bare_work_function_eV": 4.69}, "fit": "6 cells of Ag₂F(01-11) on 2 of Zr₃O(11-23), with [5-1-4-3] along [3-2-1-1], in 115.3 Å² and 170 atoms; the film is strained by +3.8% and −0.5% in the plane and −1.4% along its normal", "values": {"work_of_separation_J_per_m2": 3.47, "shortest_distance_across_A": 2.08, "contact_potential_eV": 0.81}, "standard_errors": {}, "definitions": {"work_of_separation_J_per_m2": "The energy to part the interface into two relaxed slabs, with the film still strained.", "shortest_distance_across_A": "The shortest distance between an atom of the substrate and one of the film.", "contact_potential_eV": "The film's work function less the substrate's, on the bare faces that join."}, "search": ["the learned potential PET-MAD, with D3's dispersion, relaxed 32 placings of 2 pairs of endings, and has a work of separation of 3.54 J/m² for this one", "Zr₃O ends, before relaxing and in one cell of its face, in Zr₃O, Zr₃ at 0.4 Å, O at 1.5 Å, Zr₃O at 2.5 Å", "Ag₂F ends, before relaxing and in one cell of its face, in Ag₂F, Ag₂F at 2.4 Å"], "other_endings": ["in the same DFT with Zr₃O ending in O, Zr₃O at 1.1 Å, Zr₃ at 1.4 Å, O at 2.5 Å, which ranks 0.25 J/m² behind: contact potential +1.00 eV and work of separation 3.21 J/m², with a bare work function of 3.70 eV for Zr₃O and F–Zr nearest across (its joined cell's furthest atom, of F, moved 2.17 Å; less sure, for a rearranged joined cell and the start of a reaction or of mixing)"], "bonding": "shortest distance across 2.08 Å (F–Zr, the film's atom first); contacts within 1.17 times their covalent radii and 0.7 Å of both atoms' shortest: F–Zr 13.0 per nm² at 2.08–2.24 Å, Ag–Zr 10.4 per nm² at 2.91–3.40 Å", "structure": {"cell_A": [[-3.517, 9.422, 0.0], [-12.24, 0.0, 0.0], [0.0, 0.0, 36.0]], "symbols": "O Zr Zr Zr O Zr Zr Zr O Zr Zr Zr O Zr Zr Zr O Zr Zr Zr O Zr Zr Zr O Zr Zr Zr O Zr Zr Zr O Zr Zr Zr O Zr Zr Zr O Zr Zr Zr O Zr Zr Zr O Zr Zr Zr O Zr Zr Zr O Zr Zr Zr O Zr Zr Zr O Zr Zr Zr O Zr Zr Zr O Zr Zr Zr O Zr Zr Zr Ag F Ag Ag F Ag Ag F Ag Ag F Ag Ag F Ag Ag F Ag Ag F Ag Ag F Ag Ag F Ag Ag F Ag Ag F Ag Ag F Ag Ag F Ag Ag F Ag Ag F Ag Ag F Ag Ag F Ag Ag F Ag Ag F Ag Ag F Ag Ag F Ag Ag F Ag Ag F Ag Ag F Ag Ag F Ag Ag F Ag Ag F Ag Ag F Ag Ag F Ag Ag F Ag", "substrate_atoms": 80, "positions_from_the_learned_potential_A": [[-13.59, 5.48, 6.56], [-4.17, 2.92, 7.52], [-3.16, 6.12, 7.37], [-14.72, 9.19, 7.52], [-10.47, 8.03, 7.41], [-12.39, 6.82, 7.64], [-13.34, 3.78, 7.75], [-1.99, 0.51, 7.84], [-3.94, 1.11, 8.82], [-10.33, 7.9, 9.82], [-12.01, 1.7, 9.81], [-11.23, 4.82, 9.83], [-13.15, 3.65, 10.03], [-2.83, 2.47, 10.21], [-13.37, 8.78, 10.25], [-14.28, 5.59, 10.26], [-3.98, 6.17, 11.26], [-12.93, 3.53, 12.28], [-12.04, 6.74, 12.28], [-1.57, 0.43, 12.34], [-13.15, 8.7, 12.51], [-2.86, 7.55, 12.67], [-3.75, 4.46, 12.73], [-4.63, 1.24, 12.73], [-12.7, 1.83, 13.73], [-12.92, 8.59, 14.75], [-2.42, 2.35, 14.73], [-13.79, 5.54, 14.79], [-3.48, 4.35, 14.96], [-11.63, 3.22, 15.19], [-0.24, 0.09, 15.15], [-10.74, 6.31, 15.23], [-12.72, 6.95, 16.31], [-3.17, 4.24, 17.13], [-14.69, 7.44, 17.23], [-4.21, 1.11, 17.34], [-9.66, 9.42, 17.26], [-11.49, 8.28, 17.74], [-12.39, 5.12, 17.61], [-0.99, 1.9, 17.81], [-7.47, 5.48, 6.56], [-10.29, 2.92, 7.52], [-9.28, 6.12, 7.37], [-8.6, 9.19, 7.52], [-4.35, 8.03, 7.41], [-6.27, 6.82, 7.64], [-7.22, 3.78, 7.75], [-8.11, 0.51, 7.84], [-10.05, 1.11, 8.82], [-4.21, 7.9, 9.82], [-5.89, 1.7, 9.81], [-5.11, 4.82, 9.83], [-7.04, 3.65, 10.03], [-8.95, 2.47, 10.21], [-7.25, 8.78, 10.25], [-8.16, 5.59, 10.26], [-10.1, 6.17, 11.26], [-6.81, 3.53, 12.28], [-5.92, 6.74, 12.28], [-7.69, 0.43, 12.34], [-7.03, 8.7, 12.51], [-8.98, 7.55, 12.67], [-9.87, 4.46, 12.73], [-10.75, 1.24, 12.73], [-6.58, 1.85, 13.72], [-6.81, 8.61, 14.77], [-8.54, 2.39, 14.76], [-7.68, 5.49, 14.82], [-9.65, 4.32, 15.0], [-5.47, 3.19, 15.18], [-6.39, 0.12, 15.14], [-4.65, 6.29, 15.23], [-6.61, 6.87, 16.29], [-9.37, 4.29, 17.21], [-8.54, 7.51, 17.23], [-10.26, 1.18, 17.26], [-3.61, 9.34, 17.28], [-5.49, 8.34, 17.62], [-6.11, 5.15, 17.77], [-7.2, 1.99, 17.66], [-5.39, 4.92, 29.3], [-3.14, 5.84, 29.44], [-3.56, 8.33, 29.2], [-3.59, 4.98, 27.04], [-3.96, 7.42, 26.94], [-13.98, 8.4, 26.89], [-4.35, 6.65, 24.73], [-14.36, 7.6, 24.65], [-11.24, 0.7, 24.58], [-14.75, 6.77, 22.43], [-15.14, 9.4, 22.13], [-4.96, 5.44, 22.25], [-3.5, 8.38, 20.17], [-11.48, 1.46, 19.0], [-2.91, 5.79, 19.85], [-2.77, 3.35, 29.3], [-12.76, 4.27, 29.44], [-13.17, 6.76, 29.2], [-13.2, 3.41, 27.04], [-13.58, 5.85, 26.94], [-11.35, 6.83, 26.89], [-13.96, 5.08, 24.73], [-11.73, 6.03, 24.65], [-12.13, 8.56, 24.58], [-12.17, 5.14, 22.46], [-12.54, 7.77, 22.23], [-2.49, 3.96, 22.29], [-12.65, 6.83, 20.1], [-13.52, 8.81, 18.5], [-13.11, 3.88, 20.08], [-12.38, 1.78, 29.3], [-10.13, 2.7, 29.44], [-10.55, 5.19, 29.2], [-10.57, 1.84, 27.04], [-10.95, 4.28, 26.94], [-8.73, 5.26, 26.89], [-11.33, 3.51, 24.73], [-9.1, 4.46, 24.65], [-9.5, 6.99, 24.58], [-9.53, 3.63, 22.39], [-9.87, 6.16, 21.94], [-11.98, 2.38, 22.19], [-10.58, 5.05, 19.99], [-9.84, 7.59, 18.92], [-9.41, 2.62, 19.76], [-9.75, 0.21, 29.3], [-7.51, 1.13, 29.44], [-7.92, 3.62, 29.2], [-7.95, 0.27, 27.04], [-8.33, 2.71, 26.94], [-6.1, 3.69, 26.89], [-8.71, 1.94, 24.73], [-6.48, 2.89, 24.65], [-6.88, 5.42, 24.58], [-6.92, 1.96, 22.46], [-7.33, 4.52, 22.4], [-9.45, 0.84, 22.27], [-7.1, 4.0, 20.21], [-8.23, 5.71, 18.37], [-7.72, 0.54, 20.16], [-10.65, 8.06, 29.3], [-8.4, 8.98, 29.44], [-5.29, 2.05, 29.2], [-8.84, 8.12, 27.04], [-5.7, 1.14, 26.94], [-3.47, 2.12, 26.89], [-6.08, 0.37, 24.73], [-3.85, 1.32, 24.65], [-4.25, 3.85, 24.58], [-4.26, 0.47, 22.45], [-4.66, 3.01, 22.01], [-10.18, 8.54, 22.27], [-5.31, 1.9, 20.06], [-4.5, 4.33, 18.79], [-7.92, 8.74, 19.95], [-8.02, 6.49, 29.3], [-5.77, 7.41, 29.44], [-2.67, 0.48, 29.2], [-6.21, 6.55, 27.04], [-6.59, 8.99, 26.94], [-0.85, 0.55, 26.89], [-6.97, 8.22, 24.73], [-4.74, 9.17, 24.65], [-1.63, 2.28, 24.58], [-5.19, 8.26, 22.49], [-2.06, 1.5, 22.32], [-7.67, 7.03, 22.25], [-2.11, 0.65, 20.2], [-2.99, 2.52, 18.43], [-5.85, 6.9, 20.1]], "relaxed_positions_A": [[-13.59, 5.48, 6.56], [-4.17, 2.92, 7.52], [-3.16, 6.12, 7.37], [-14.72, 9.19, 7.52], [-10.47, 8.03, 7.41], [-12.39, 6.82, 7.64], [-13.34, 3.78, 7.75], [-1.99, 0.51, 7.84], [-3.94, 1.11, 8.82], [-10.33, 7.9, 9.82], [-12.01, 1.7, 9.81], [-11.23, 4.82, 9.83], [-13.15, 3.65, 10.03], [-2.83, 2.47, 10.21], [-13.37, 8.78, 10.25], [-14.28, 5.59, 10.26], [-3.98, 6.17, 11.26], [-12.93, 3.53, 12.28], [-12.04, 6.74, 12.28], [-1.57, 0.43, 12.34], [-13.15, 8.7, 12.51], [-2.86, 7.55, 12.67], [-3.75, 4.46, 12.73], [-4.63, 1.24, 12.73], [-12.69, 1.82, 13.74], [-12.93, 8.59, 14.74], [-2.4, 2.38, 14.75], [-13.8, 5.54, 14.83], [-3.48, 4.35, 14.98], [-11.63, 3.24, 15.17], [-0.24, 0.12, 15.18], [-10.74, 6.32, 15.24], [-12.74, 6.98, 16.35], [-3.18, 4.26, 17.18], [-14.73, 7.47, 17.19], [-4.19, 1.12, 17.37], [-9.64, 9.46, 17.29], [-11.46, 8.29, 17.71], [-12.4, 5.12, 17.63], [-1.01, 1.9, 17.8], [-7.47, 5.48, 6.56], [-10.29, 2.92, 7.52], [-9.28, 6.12, 7.37], [-8.6, 9.19, 7.52], [-4.35, 8.03, 7.41], [-6.27, 6.82, 7.64], [-7.22, 3.78, 7.75], [-8.11, 0.51, 7.84], [-10.05, 1.11, 8.82], [-4.21, 7.9, 9.82], [-5.89, 1.7, 9.81], [-5.11, 4.82, 9.83], [-7.04, 3.65, 10.03], [-8.95, 2.47, 10.21], [-7.25, 8.78, 10.25], [-8.16, 5.59, 10.26], [-10.1, 6.17, 11.26], [-6.81, 3.53, 12.28], [-5.92, 6.74, 12.28], [-7.69, 0.43, 12.34], [-7.03, 8.7, 12.51], [-8.98, 7.55, 12.67], [-9.87, 4.46, 12.73], [-10.75, 1.24, 12.73], [-6.57, 1.84, 13.73], [-6.81, 8.59, 14.76], [-8.52, 2.4, 14.75], [-7.69, 5.51, 14.8], [-9.65, 4.33, 14.99], [-5.46, 3.22, 15.19], [-6.39, 0.12, 15.15], [-4.65, 6.28, 15.22], [-6.62, 6.85, 16.29], [-9.39, 4.29, 17.21], [-8.53, 7.51, 17.23], [-10.25, 1.21, 17.26], [-3.64, 9.37, 17.29], [-5.51, 8.34, 17.62], [-6.12, 5.18, 17.76], [-7.16, 2.0, 17.67], [-5.41, 4.86, 29.32], [-3.17, 5.77, 29.46], [-3.58, 8.27, 29.22], [-3.61, 4.92, 27.06], [-3.99, 7.35, 26.96], [-14.0, 8.34, 26.91], [-4.37, 6.59, 24.75], [-14.38, 7.54, 24.67], [-11.26, 0.64, 24.6], [-14.8, 6.68, 22.43], [-15.15, 9.2, 22.15], [-5.0, 5.39, 22.26], [-3.49, 8.19, 20.08], [-11.47, 1.5, 18.97], [-2.4, 5.72, 19.78], [-2.79, 3.29, 29.32], [-12.78, 4.2, 29.46], [-13.19, 6.7, 29.22], [-13.22, 3.35, 27.06], [-13.6, 5.78, 26.96], [-11.37, 6.77, 26.91], [-13.98, 5.02, 24.75], [-11.75, 5.97, 24.67], [-12.15, 8.49, 24.6], [-12.19, 5.06, 22.46], [-12.58, 7.61, 22.41], [-2.47, 3.9, 22.24], [-12.33, 7.1, 20.21], [-13.51, 8.81, 18.41], [-12.89, 3.68, 20.13], [-12.4, 1.72, 29.32], [-10.15, 2.63, 29.46], [-10.57, 5.13, 29.22], [-10.59, 1.78, 27.06], [-10.97, 4.21, 26.96], [-8.75, 5.2, 26.91], [-11.36, 3.45, 24.75], [-9.13, 4.4, 24.67], [-9.53, 6.92, 24.6], [-9.57, 3.54, 22.43], [-9.92, 6.02, 22.06], [-11.99, 2.24, 22.3], [-10.5, 5.05, 19.96], [-9.8, 7.59, 18.91], [-9.35, 2.58, 19.81], [-9.78, 0.15, 29.32], [-7.53, 1.06, 29.46], [-7.94, 3.56, 29.22], [-7.97, 0.21, 27.06], [-8.35, 2.64, 26.96], [-6.12, 3.63, 26.91], [-8.73, 1.88, 24.75], [-6.5, 2.83, 24.67], [-6.9, 5.35, 24.6], [-6.95, 1.91, 22.49], [-7.36, 4.44, 22.44], [-9.45, 0.75, 22.26], [-7.08, 4.02, 20.22], [-8.21, 5.7, 18.35], [-7.63, 0.5, 20.18], [-10.67, 8.0, 29.32], [-8.42, 8.91, 29.46], [-5.31, 1.99, 29.22], [-8.86, 8.06, 27.06], [-5.72, 1.07, 26.96], [-3.49, 2.06, 26.91], [-6.1, 0.3, 24.75], [-3.87, 1.26, 24.67], [-4.27, 3.78, 24.6], [-4.29, 0.41, 22.49], [-4.67, 2.93, 22.16], [-10.2, 8.48, 22.3], [-5.26, 1.97, 20.08], [-4.45, 4.57, 18.85], [-7.92, 8.78, 19.97], [-8.04, 6.43, 29.32], [-5.79, 7.34, 29.46], [-2.69, 0.42, 29.22], [-6.23, 6.49, 27.06], [-6.61, 8.92, 26.96], [-0.87, 0.49, 26.91], [-6.99, 8.16, 24.75], [-4.77, 9.11, 24.67], [-1.65, 2.21, 24.6], [-5.2, 8.2, 22.5], [-2.1, 1.41, 22.38], [-7.7, 6.98, 22.28], [-2.01, 0.6, 20.23], [-3.02, 2.54, 18.49], [-5.91, 6.91, 20.12]], "largest_force_eV_per_A": 0.043}, "notes_on_the_results": {"warnings": ["The joined cell has rearranged, moving an atom of F in Ag₂F by 1.8 Å, and another search could end elsewhere.", "The crystals have begun to react or mix, and the values include that. These atoms have lost at least half of their shortest bonds to their own crystal, and are bonded to the other: 2 F of Ag₂F (from Ag to Zr) and 1 Ag of Ag₂F (from F to Zr)."]}, "run_times": ["structure search with the learned potential PET-MAD and D3 (170 atoms): 252 s on 16 vCPUs (Intel Xeon).", "r²SCAN+rVV10 relaxation of a slab in our DFT code, 5 runs (80 to 170 atoms): 126 to 995 s each on 16 vCPUs (AMD EPYC).", "r²SCAN+rVV10 single point of a slab in our DFT code, 2 runs (170 atoms): 507 to 550 s each on 60 vCPUs (Intel Xeon).", "r²SCAN+rVV10 single point of a slab in our DFT code, 3 runs (80 to 90 atoms): 123 to 213 s each on 16 vCPUs (AMD EPYC, Intel Xeon)."]}